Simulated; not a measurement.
{"formula": "Ca2PbSnCl8", "space_group": "P2/m", "property": "Mössbauer parameters", "of": {"nucleus": "119Sn"}, "method": {"name": "r²SCAN+rVV10", "program": "dft", "known_error": "In our tests its isomer shifts missed 27 measured ones by 0.12 mm/s on average, and its splittings were typically a quarter off, and too large for tin(II)."}, "notes": ["The parameters are for atoms at rest. Velocities are for the γ ray of 23.87 keV. The splitting has the sign of eQVzz, for the excited level's tabulated quadrupole moment Q of −132 mb (Stone, IAEA, INDC(NDS)-0833, 2021).", "The isomer shift is against CaSnO₃ or SnO₂, from the density at the nucleus by a straight line that is fitted to the measured shifts of 27 sites. How well it ranks similar crystals hasn't been tested.", "Spin–orbit coupling is left out, which can move the gradients at and beside Pb and Sn. In our tests it moved some heavy elements' by next to nothing, and Bi's in Bi₂Se₃ by over half.", "Where the asymmetry is near 1, the signs and Vzz's axis say little.", "The remaining notes are on the crystal's structure and ground state.", "Without spin–orbit coupling, the gap in r²SCAN+rVV10 of a halide of Tl or Pb is typically about 10% too narrow.", "With spin–orbit coupling a gap in r²SCAN+rVV10 is usually too narrow, so it needn't be nearer the real one than the gap without."], "values": {"sites": {"Sn": {"isomer_shift_mm_per_s": 4.42, "quadrupole_splitting_mm_per_s": 0.14, "Vzz_1e21_V_per_m2": -1.47, "asymmetry": 0.94, "Vzz_axis": "along b"}}}, "structure": {"cell": {"a": 6.322, "b": 8.418, "c": 6.563, "beta": 90.06}, "sites": [["Ca", "2i", 0, 0.2514, 0], ["Pb", "1g", 0.5, 0, 0.5], ["Sn", "1h", 0.5, 0.5, 0.5], ["Cl", "2m", 0.2353, 0, 0.1417], ["Cl", "2n", 0.2369, 0.5, 0.1473], ["Cl", "4o", 0.2431, 0.2539, 0.6573]], "relaxed_in": "r²SCAN+rVV10", "starting_structure": "a calculated one from the Alexandria database"}, "ground_state": {"method": "r²SCAN+rVV10", "program": "dft", "energy_above_hull_meV_per_atom": 50, "magnetic_order": "none"}, "notes_on_the_results": {"notes": ["By Löwdin's projections, Sn's valence shell holds 1.96 s and 1.26 p electrons, of which the p orbital along the axis of Vzz holds 0.43 electrons, and the two across it 0.42 each on average. These counts move charge from anions to cations, so they compare only between sites with like neighbours, and to about 0.03 electron. In our tests an imbalance of under 0.2 electron followed the gradient poorly. In a few test crystals an s electron was worth about +3.6 mm/s of shift, and a p electron −0.4."]}, "run_times": {"this_property": ["r²SCAN+rVV10 single point with electric field gradients (12 atoms, 108 k-points): 14 s on 16 vCPUs (Intel Xeon).", "r²SCAN+rVV10 single point (12 atoms, 108 k-points): 12 s on 16 vCPUs (Intel Xeon).", "Together these used 6.9 vCPU-minutes."]}}